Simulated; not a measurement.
{"layers_of": "OH", "formula": "HO", "series": "Only the coverage changes.", "face": "PtSi(011)", "about": "Part of a network of reactions for the thermal atomic layer deposition of PtSi on itself. The slab was cut from the crystal at rev-vdW-DF2's lattice (a = 5.657, b = 3.626, c = 5.967 Å), and is 8.2 Å thick, with its lowest 50% of atoms held and Si outermost. In rev-vdW-DF2 it had the lowest surface energy of 37 endings of 9 low-index faces that aren't polar, each in its smallest cell, at chemical potentials midway between those of the film's equilibria with its two neighbouring solids. In rev-vdW-DF2's tests of this slab with Cl, CO and an adatom, a finer k-mesh than the energies' moved an energy of adsorption by up to 0.02 eV (1.4%), and more held layers by 0.11 eV (9.7%), where the percentages are of those energies' mean size.", "method": "Plane-wave PAW DFT in our DFT code. rev-vdW-DF2 made the structures and vibrations, from starts that learned potentials proposed, and r²SCAN+rVV10, optB88-vdW and RPBE are single points on those structures. optB88-vdW is close kin to rev-vdW-DF2, so their agreement shows little. RPBE has no dispersion, so it binds large fragments too weakly, to the slab and to each other. A star marks what is adsorbed. Energies are electronic, with no zero-point energy unless they say so. PET-MAD ran with D3 dispersion. The slab is Pt48Si48, with its lowest 48 atoms held, in a cell of 1.58 nm² by 25 Å, with a dipole correction. Its k-mesh is 2×2 shifted for structures and 2×2 shifted for energies, which are extrapolated from a Gaussian smearing of 0.2 eV. Each energy had a search for lower electronic states. rev-vdW-DF2's also tested for a magnet, and the other methods have spin only where it found one. Each layer is the lowest that was found with every copy whole and touching the slab, and with no atom of the slab over about 1.8 Å from its site. It has to repeat with the cell, so an order that doesn't fit is missed. Copies may not come within bonding distance, of about 1.25 single bonds, except by metal, Si or B atoms, or as bare P. Nothing here tests a layer against breaking up, or against a compound of the film.", "known_errors": ["Against 9 binding energies of H, O and small molecules on Ru, Rh and Ir, derived from measurements, the mean absolute error was 0.33 eV (29% of the mean size) in rev-vdW-DF2, 0.49 (43%) in r²SCAN+rVV10, 0.33 (29%) in optB88-vdW and 0.29 (25%) in RPBE. In rev-vdW-DF2, all of them were too strong. RPBE's error is mostly that of NH₃ and two alkanes, which it binds too weakly or not at all. In rev-vdW-DF2, 7 differences between them of over 0.2 eV (0.61 on average) were 25% off, and 100% had the right sign. So rev-vdW-DF2 missed our pass mark (0.2 eV and 25%, with differences under 50% off and 85% right in sign). Trends between faces are barely tested. No measured case had a halogen, a precursor or a large ligand, or was on Mo or a compound.", "Against the 7 densest layers seen in vacuum on Ru and Rh, the mean absolute error was 0.10 of a layer (17% of the mean size) in rev-vdW-DF2, 0.14 (23%) in r²SCAN+rVV10, 0.10 (17%) in optB88-vdW and 0.08 (14%) in RPBE. Ours end where one more molecule binds by under 30 kT, partly at assumed temperatures, and Cl's and Br's were 56% and 31% too dense in rev-vdW-DF2, though slow sticking may limit the measured ones. Against 2 measured falls of binding with coverage on Ru, the mean absolute error was 0.18 eV (41% of the mean size) in rev-vdW-DF2, 0.15 (34%) in r²SCAN+rVV10, 0.18 (40%) in optB88-vdW and 0.07 (16%) in RPBE. So rev-vdW-DF2 met our pass mark (20% in the layers, and 0.2 eV and 50% in the falls). No measured case was of a large ligand, or on Mo or a compound.", "For 42 random fragments and faces, a search twice as long from another seed differed by 0.010 eV a copy on average over 216 counts (4% of their mean change with coverage), and 0.24 at worst, where no atom of the slab had moved by over 0.8 Å. Where one had, it was 0.037 eV a copy on average over 69 counts (11% of their mean change with coverage), and 0.23 at worst.", "In 54 random cases with no spin in the narrower cells, VASP's r²SCAN+rVV10 gave the changes in a copy's mean energy with coverage within 0.011 eV of this program's on average (2.4% of their mean size), and 0.05 eV at worst."], "search": "At each count the learned potential PET-MAD began 80 to 144 relaxations, of ordered and random arrangements and of changes to the lowest. Another learned potential also ranked the lowest, with short anneals. DFT relaxed up to 4 of each count, and a lower one may exist.", "reaction": "H2O(g) → OH* + 0.5 H2(g)", "how_to_read": "A further copy's energy is the mean for those added since the row before. Structures have z from the clean slab's highest atom. Distances between copies leave out H. Only the last listed copy vibrates, with everything else still, and it needn't be a typical one.", "clean_face_in_rev-vdW-DF2": {"sides_Å": [[13.3, 0.0], [-5.96, 11.88]], "repeats_of_its_smallest_cell": 4, "work_function_eV": 5.07, "highest_atoms_Å": "Si 3.23 7.17 -1.88; Si -1.58 10.14 -1.88; Si 8.04 4.20 -1.88; Si -0.44 1.22 -1.88; Si 4.39 10.55 -1.88; Si 5.53 1.64 -1.88; Si 9.20 7.59 -1.88; Si 0.72 4.61 -1.88; Pt 5.21 8.37 -1.12; Pt 0.40 11.34 -1.12; Pt 10.02 5.40 -1.12; Pt 1.54 2.43 -1.12; Pt 10.53 0.98 -1.12; Pt 5.72 3.95 -1.12; Pt -3.91 9.89 -1.12; Pt 0.90 6.92 -1.12; Pt 7.83 1.90 -0.97; Pt 3.02 4.87 -0.96; Pt 6.69 10.82 -0.96; Pt -1.80 7.84 -0.97; Pt 2.43 9.34 -0.97; Pt 3.58 0.42 -0.97; Pt 7.24 6.37 -0.97; Pt -1.24 3.40 -0.97; Si 0.15 9.08 0.00; Si 1.30 0.17 0.00; Si 4.96 6.11 0.00; Si 9.77 3.14 0.00; Si 2.66 11.63 0.00; Si 3.81 2.72 0.00; Si 7.48 8.66 0.00; Si -1.00 5.69 -0.01"}, "layers": [{"copies": 1, "per_nm²": 0.6, "each_further_copy_eV": {"rev-vdW-DF2": -1.47, "r²SCAN+rVV10": -1.7, "optB88-vdW": -1.52, "RPBE": -1.21, "range": "0.49 eV, 33% of their mean size (0.23 eV without RPBE)", "signs": "agree"}, "in_rev-vdW-DF2": {"copies_by_their_bonds": {"O to 1 Si": 1}, "bonds_to_the_slab_Å": {"O–Si": "1.65"}, "mean_bader_charge_e": -0.79, "work_function_eV": 4.99, "largest_move_of_a_slab_atom_Å": 0.07, "the_last_copy's_wavenumbers_cm-1": "130 146 151 663 786 3698", "structure_Å": "O -0.79 5.47 1.57; H 0.00 5.88 1.96"}}, {"copies": 4, "per_nm²": 2.5, "each_further_copy_eV": {"rev-vdW-DF2": -1.52, "r²SCAN+rVV10": -1.74, "optB88-vdW": -1.57, "RPBE": -1.26, "range": "0.48 eV, 32% of their mean size (0.22 eV without RPBE)", "signs": "agree"}, "mean_of_all_copies_eV": {"rev-vdW-DF2": -1.51, "r²SCAN+rVV10": -1.73, "optB88-vdW": -1.55, "RPBE": -1.24}, "in_rev-vdW-DF2": {"copies_by_their_bonds": {"O to 1 Si": 4}, "bonds_to_the_slab_Å": {"O–Si": "1.65 to 1.66"}, "to_the_nearest_other_copy_Å": "3.59 to 5.57", "mean_bader_charge_e": -0.79, "work_function_eV": 4.77, "largest_move_of_a_slab_atom_Å": 0.07, "the_last_copy's_wavenumbers_cm-1": "133 149 305 666 845 3649", "structure_Å": "O 0.03 9.31 1.58; H -0.66 8.81 2.04; O 7.76 8.53 1.57; H 7.50 7.69 1.99; O 2.83 11.61 1.58; H 2.28 10.95 2.05; O 9.50 3.24 1.57; H 9.25 2.41 2.01"}}, {"copies": 8, "per_nm²": 5.1, "each_further_copy_eV": {"rev-vdW-DF2": -1.58, "r²SCAN+rVV10": -1.8, "optB88-vdW": -1.63, "RPBE": -1.32, "range": "0.48 eV, 30% of their mean size (0.22 eV without RPBE)", "signs": "agree"}, "mean_of_all_copies_eV": {"rev-vdW-DF2": -1.54, "r²SCAN+rVV10": -1.77, "optB88-vdW": -1.59, "RPBE": -1.28}, "in_rev-vdW-DF2": {"copies_by_their_bonds": {"O to 1 Si": 8}, "bonds_to_the_slab_Å": {"O–Si": "1.66"}, "to_the_nearest_other_copy_Å": "3.70", "mean_bader_charge_e": -0.8, "work_function_eV": 4.49, "largest_move_of_a_slab_atom_Å": 0.06, "the_last_copy's_wavenumbers_cm-1": "132 147 291 654 848 3652", "structure_Å": "O -0.02 9.22 1.59; H -0.36 8.43 2.05; O 7.67 8.57 1.59; H 7.12 7.91 2.05; O 4.01 2.63 1.59; H 3.46 1.97 2.05; O -4.83 12.19 1.59; H -5.18 11.40 2.05; O 4.79 6.25 1.59; H 4.45 5.46 2.05; O 2.86 11.54 1.59; H 2.31 10.88 2.05; O 9.61 3.27 1.59; H 9.26 2.49 2.05; O -0.81 5.60 1.59; H -1.35 4.94 2.05"}}, {"copies": 10, "per_nm²": 6.3, "mean_of_all_copies_eV": {"rev-vdW-DF2": -1.31, "r²SCAN+rVV10": -1.51, "optB88-vdW": -1.37, "RPBE": -1.0}, "in_rev-vdW-DF2": {"copies_by_their_bonds": {"O to 1 Si": 10}, "bonds_to_the_slab_Å": {"O–Si": "1.64 to 1.72"}, "to_the_nearest_other_copy_Å": "2.50 to 3.78", "mean_bader_charge_e": -0.8, "work_function_eV": 4.62, "largest_move_of_a_slab_atom_Å": 1.11, "the_last_copy's_wavenumbers_cm-1": "138 154 350 658 862 3625", "structure_Å": "O 1.00 0.45 1.53; H 0.67 -0.31 2.04; O -0.95 5.49 1.57; H -0.61 6.26 2.05; O 9.67 3.22 1.61; H 10.31 3.85 2.00; O 3.08 3.57 1.07; H 2.29 3.14 1.46; O 6.77 0.02 2.01; H 7.25 0.04 2.86; O 3.19 11.39 1.46; H 4.02 11.48 0.94; O 7.61 8.56 1.57; H 7.04 7.90 2.02; O 4.88 1.95 1.76; H 5.55 1.23 1.80; O -0.12 9.10 1.54; H -0.03 9.99 1.93; O 4.74 6.24 1.54; H 4.26 5.50 1.97"}}, {"copies": 12, "per_nm²": 7.6, "mean_of_all_copies_eV": {"rev-vdW-DF2": -1.14, "r²SCAN+rVV10": -1.32, "optB88-vdW": -1.22, "RPBE": -0.81}, "in_rev-vdW-DF2": {"copies_by_their_bonds": {"O to 1 Si": 12}, "bonds_to_the_slab_Å": {"O–Si": "1.63 to 1.73"}, "to_the_nearest_other_copy_Å": "2.45 to 3.74", "mean_bader_charge_e": -0.79, "work_function_eV": 4.66, "largest_move_of_a_slab_atom_Å": 1.52, "the_last_copy's_wavenumbers_cm-1": "124 284 727 739 1047 3164", "structure_Å": "O 2.95 11.46 1.53; H 2.29 10.94 2.03; O 8.39 3.93 1.68; H 7.55 4.37 1.47; O -2.71 6.61 2.04; H -2.52 6.15 2.88; O 10.63 2.77 1.08; H 10.55 1.85 1.40; O 0.11 9.26 1.60; H -0.65 8.88 2.07; O 1.43 3.59 1.88; H 1.33 2.98 2.63; O 3.72 2.44 1.65; H 4.51 2.14 1.16; O -0.68 5.31 1.64; H 0.05 4.70 1.39; O 6.62 9.58 1.00; H 5.78 9.16 1.28; O -4.96 12.17 1.51; H -5.38 11.39 1.92; O 4.83 6.34 1.57; H 4.00 6.05 2.00; O 8.39 7.98 1.77; H 9.21 7.41 1.84"}}, {"copies": 16, "per_nm²": 10.1, "mean_of_all_copies_eV": {"rev-vdW-DF2": -0.97, "r²SCAN+rVV10": -1.11, "optB88-vdW": -1.08, "RPBE": -0.6}, "in_rev-vdW-DF2": {"copies_by_their_bonds": {"O to 1 Si": 16}, "bonds_to_the_slab_Å": {"O–Si": "1.64 to 1.71"}, "to_the_nearest_other_copy_Å": "2.46 to 2.86", "mean_bader_charge_e": -0.79, "work_function_eV": 4.88, "largest_move_of_a_slab_atom_Å": 1.43, "the_last_copy's_wavenumbers_cm-1": "144 226 489 668 838 3605", "structure_Å": "O 11.12 3.04 1.25; H 10.83 2.15 0.94; O 2.30 -0.17 1.10; H 2.65 0.30 1.89; O 1.58 4.90 1.29; H 2.00 5.48 1.96; O 6.78 9.19 1.39; H 7.11 9.44 2.27; O 4.21 10.93 1.66; H 4.95 10.33 1.43; O 3.40 2.88 1.61; H 2.66 3.48 1.34; O 8.58 3.26 1.47; H 7.76 3.74 1.76; O 8.03 0.47 1.21; H 8.35 1.32 1.60; O -0.62 6.26 1.82; H -1.54 5.92 2.03; O 10.18 5.37 2.11; H 9.70 6.22 1.95; O 5.49 1.58 1.58; H 6.22 1.00 1.28; O 9.09 7.94 1.64; H 9.87 8.52 1.65; O 6.39 4.71 2.11; H 5.85 4.64 2.92; O -0.27 9.09 1.55; H -0.40 8.17 1.89; O 4.50 6.33 1.51; H 4.19 7.10 0.98; O 13.52 1.18 1.74; H 12.88 1.91 1.67"}}, {"copies": 17, "per_nm²": 10.8, "mean_of_all_copies_eV": {"rev-vdW-DF2": -0.91, "r²SCAN+rVV10": -1.04, "optB88-vdW": -1.02, "RPBE": -0.54}, "in_rev-vdW-DF2": {"copies_by_their_bonds": {"O to 1 Si": 17}, "bonds_to_the_slab_Å": {"O–Si": "1.65 to 1.74"}, "to_the_nearest_other_copy_Å": "2.53 to 2.61", "mean_bader_charge_e": -0.79, "work_function_eV": 4.49, "largest_move_of_a_slab_atom_Å": 1.62, "the_last_copy's_wavenumbers_cm-1": "153 240 453 665 867 3564", "structure_Å": "O 10.82 3.36 1.60; H 11.21 3.61 2.46; O 1.95 -0.05 1.33; H 1.50 -0.75 1.86; O 0.54 4.98 1.65; H 1.29 4.39 1.45; O 7.26 9.93 1.88; H 7.31 9.41 2.70; O 4.02 11.20 1.73; H 4.91 10.82 1.60; O 3.15 3.31 1.42; H 3.10 2.89 2.30; O 8.22 3.56 1.49; H 7.37 3.93 1.19; O 7.88 0.66 1.12; H 8.21 1.36 1.73; O -1.35 6.69 1.10; H -2.18 6.35 1.57; O 9.74 5.72 2.04; H 9.08 6.44 1.84; O -1.27 10.23 1.74; H -2.04 10.78 1.48; O 5.22 1.86 1.65; H 5.95 1.27 1.38; O 7.80 7.50 1.35; H 6.99 6.96 1.58; O 5.58 5.98 1.53; H 5.17 5.72 2.38; O 0.89 8.89 1.45; H 0.75 8.97 2.41; O 3.36 7.19 1.66; H 2.52 7.63 1.39; O 13.06 1.30 1.59; H 12.24 1.75 1.32"}}, {"copies": 18, "per_nm²": 11.4, "mean_of_all_copies_eV": {"rev-vdW-DF2": -0.93, "r²SCAN+rVV10": -1.06, "optB88-vdW": -1.04, "RPBE": -0.54}, "in_rev-vdW-DF2": {"copies_by_their_bonds": {"O to 1 Si": 18}, "bonds_to_the_slab_Å": {"O–Si": "1.63 to 1.72"}, "to_the_nearest_other_copy_Å": "2.52 to 2.63", "mean_bader_charge_e": -0.79, "work_function_eV": 4.5, "largest_move_of_a_slab_atom_Å": 1.43, "the_last_copy's_wavenumbers_cm-1": "198 250 528 622 963 3471", "structure_Å": "O -1.14 10.44 1.85; H -1.62 11.21 1.48; O 8.41 3.04 1.54; H 8.51 2.05 1.64; O -1.44 6.62 1.24; H -2.19 6.20 1.73; O -0.12 1.01 1.61; H -1.00 1.37 1.37; O -3.86 9.53 2.23; H -2.89 9.48 2.06; O -3.68 12.09 1.31; H -3.83 11.31 1.90; O 8.23 0.37 1.43; H 8.08 -0.14 2.25; O 0.28 4.75 1.58; H 1.06 4.19 1.34; O 4.24 10.70 1.56; H 5.00 10.14 1.29; O 5.47 2.77 1.95; H 6.43 2.87 1.76; O 6.93 9.77 1.55; H 7.03 10.57 2.10; O 3.19 7.37 1.41; H 3.50 7.44 2.34; O 0.98 9.05 1.77; H 1.65 8.40 1.45; O 9.60 5.31 2.05; H 9.40 5.06 2.97; O 7.98 7.40 1.44; H 8.69 6.74 1.65; O 3.08 3.57 1.44; H 3.33 3.96 2.31; O 5.45 6.14 1.58; H 6.37 6.48 1.56; O 11.04 3.08 1.62; H 11.85 3.58 1.87"}}, {"copies": 19, "per_nm²": 12.0, "mean_of_all_copies_eV": {"rev-vdW-DF2": -0.84, "r²SCAN+rVV10": -0.97, "optB88-vdW": -0.95, "RPBE": -0.45}, "in_rev-vdW-DF2": {"copies_by_their_bonds": {"O to 1 Si": 17, "O to 1 Pt": 2}, "bonds_to_the_slab_Å": {"O–Pt": "2.21 to 2.23", "O–Si": "1.62 to 1.71"}, "to_the_nearest_other_copy_Å": "2.46 to 2.67", "mean_bader_charge_e": -0.77, "work_function_eV": 5.03, "largest_move_of_a_slab_atom_Å": 1.55, "the_last_copy_is_bonded": "O to 1 Si", "the_last_copy's_wavenumbers_cm-1": "219 268 636 736 1109 2995", "structure_Å": "O 1.62 9.07 1.37; H 2.37 9.59 1.75; O 6.76 8.75 1.44; H 6.40 9.76 1.39; O 2.94 2.75 1.19; H 2.91 3.73 1.49; O 3.32 11.37 1.40; H 4.36 11.28 1.40; O 5.90 11.03 1.16; H 6.49 11.68 1.60; O 0.17 4.98 1.59; H 1.21 5.07 1.54; O 8.60 4.35 1.52; H 7.68 4.62 1.77; O 8.95 7.47 1.61; H 9.64 6.83 1.32; O -1.85 6.49 0.95; H -1.46 7.24 1.47; O 5.29 1.73 1.76; H 6.21 2.08 1.90; O -0.98 9.01 1.40; H -1.80 9.48 1.73; O -3.10 10.47 2.07; H -3.37 10.72 2.97; O 0.31 11.18 2.33; H -0.18 12.03 2.15; O 8.03 1.96 2.39; H 8.21 1.00 2.42; O 10.48 2.56 1.21; H 10.91 3.07 1.93; O 1.14 0.45 1.65; H 1.30 1.41 1.49; O 5.90 4.85 1.90; H 5.61 5.24 2.75; O 2.66 5.21 1.33; H 3.01 6.03 1.73; O 4.70 7.07 1.30; H 5.39 7.78 1.48"}}, {"copies": 20, "per_nm²": 12.7, "mean_of_all_copies_eV": {"rev-vdW-DF2": -0.83, "r²SCAN+rVV10": -0.95, "optB88-vdW": -0.93, "RPBE": -0.42}, "in_rev-vdW-DF2": {"copies_by_their_bonds": {"O to 1 Si": 17, "O to 1 Pt": 2, "O to 1 Pt and 1 Si": 1}, "bonds_to_the_slab_Å": {"O–Pt": "2.22 to 2.36", "O–Si": "1.60 to 1.71"}, "to_the_nearest_other_copy_Å": "2.47 to 2.68", "mean_bader_charge_e": -0.77, "work_function_eV": 5.38, "largest_move_of_a_slab_atom_Å": 1.6, "the_last_copy_is_bonded": "O to 1 Si", "the_last_copy's_wavenumbers_cm-1": "212 264 676 715 1101 3103", "structure_Å": "O 0.66 11.12 2.36; H 0.13 11.95 2.37; O 8.25 1.97 2.42; H 8.57 1.04 2.43; O -1.44 6.89 1.59; H -2.43 7.00 1.72; O 0.21 1.18 1.75; H -0.60 1.70 1.61; O -4.05 9.79 2.23; H -3.80 9.47 3.11; O -3.49 11.94 0.98; H -3.51 11.10 1.55; O 5.65 1.72 1.83; H 6.62 1.89 1.93; O -0.50 4.57 1.04; H 0.54 4.61 1.17; O 3.40 11.44 1.43; H 4.39 11.13 1.41; O 3.38 2.79 1.65; H 2.76 3.61 1.48; O 7.02 8.45 1.53; H 6.44 9.31 1.46; O 3.81 7.18 1.67; H 3.16 7.90 1.55; O 1.39 8.86 1.20; H 1.00 8.03 0.83; O 5.89 10.69 1.23; H 6.37 11.28 1.85; O 8.44 4.46 1.60; H 7.48 4.67 1.53; O 9.30 7.26 1.66; H 8.91 6.37 1.50; O 2.05 4.82 1.16; H 2.37 5.52 1.76; O 6.04 6.00 1.19; H 6.44 6.83 1.59; O 10.55 2.82 1.36; H 11.10 3.61 1.54; O -1.22 9.51 1.34; H -1.24 8.53 1.57"}}], "denser_layers": "With 21 copies PET-MAD's relaxations left no such layer: two copies came within bonding distance (21 starts); one of the slab's atoms left its site (11 starts). DFT didn't try that count. So the last row is where the search ended, and a real layer may saturate before or after it.", "unevenness": "In rev-vdW-DF2 these counts lie above patches of a thinner and a denser layer: 4 (0.15 eV a cell), 12 (0.34 eV a cell), 16 (0.28 eV a cell), 17 (0.79 eV a cell), 19 (0.56 eV a cell). Either the copies gather into islands, or the denser layer rebuilds the face, or the cell or the search missed a lower arrangement.", "lower_structures": ["In rev-vdW-DF2, with 20 in the cell, a start in which one of the slab's atoms left its site ended 0.16 eV a cell lower, so that layer is at best metastable."], "whether_the_methods_agree_on_further_copies": {"margin_eV": 0.05, "on_each_member's_sign": {"agree": 3, "disagree": 0}, "on_each_pair's_order": {"agree": 2, "disagree": 0, "too_close_to_tell": 1}}, "doubts": ["Some of these results are doubtful; see the notes after them."], "notes_on_the_results": {"doubts": ["With 10, 12, 16, 17, 18, 19, 20 in the cell, atoms of the slab move by up to 1.6 Å, which the listed structures don't show. So those energies include a lifting of atoms or a rebuilding of the face, which wasn't searched for itself. They can lie several eV a cell above the lowest, so no further copy's energy is listed between such a row and the next."]}, "run_times": ["a search for a fragment's layers with the learned potential PET-MAD (144 atoms): 9,310 s on 16 vCPUs (AMD EPYC).", "anneals by molecular dynamics, and relaxations with a learned potential, and not DFT, 10 runs (98 to 136 atoms): 34 to 118 s each on one shared H100.", "relaxations with a learned potential, and not DFT, 10 runs (98 to 136 atoms): 1 to 3 s each on one shared H100.", "rev-vdW-DF2 relaxation of a slab in our DFT code, 37 runs (96 to 136 atoms): 43 to 702 s each on 16 vCPUs (AMD EPYC, Intel Xeon).", "rev-vdW-DF2 single point on a slab in our DFT code, with a search for lower electronic states, 12 runs (96 to 136 atoms): 25 to 518 s each on 16 vCPUs (AMD EPYC).", "r²SCAN+rVV10 single point on a slab in our DFT code, with a search for lower electronic states, 11 runs (96 to 136 atoms): 137 to 386 s each on 16 vCPUs (AMD EPYC, Intel Xeon).", "optB88-vdW single point on a slab in our DFT code, with a search for lower electronic states, 11 runs (96 to 136 atoms): 42 to 85 s each on 16 vCPUs (AMD EPYC).", "RPBE single point on a slab in our DFT code, with a search for lower electronic states, 11 runs (96 to 136 atoms): 25 to 60 s each on 16 vCPUs (AMD EPYC, Intel Xeon).", "rev-vdW-DF2 force constants of an adsorbate by finite differences in our DFT code, 10 runs (98 to 136 atoms): 300 to 493 s each on 16 vCPUs (AMD EPYC)."]}